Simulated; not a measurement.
{"formula": "Ti4Cr2Ga3C3", "space_group": "C2/c", "property": "plasma frequency and Fermi velocity", "method": {"name": "r²SCAN", "program": "The DFT code and BoltzTraP2 26.3.1", "known_error": "In our tests on 28 metals, its plasma frequencies missed the measured ones by 13% in the median and were mostly too high, most of all in the magnets Fe and FeSn, at 1.7 and 2.6 times the measured."}, "notes": ["BoltzTraP2 interpolated the bands from 524 irreducible k-points. The sums over the Fermi surface are at 300 K, without spin–orbit coupling. The plasma frequency is Drude's, unscreened. All electrons are taken to have one mean free path λ, which isn't calculated. Correlations that make electrons heavier are left out.", "These are the figures of the magnetic order that is given, and can change much with that order.", "The remaining notes are on the crystal's structure and ground state.", "r²SCAN puts the magnetic metals Cr, Fe and Co too low in energy beside many of their compounds, so one that has been made can seem unstable, most of all where that element is among its competing phases.", "r²SCAN can give a metal moments that are too large, or that the real one lacks, and can choose the wrong order."], "structure": {"cell": {"a": 9.009, "b": 5.205, "c": 13.335, "beta": 103.03}, "sites": [["Ti", "8f", 0.1136, 0.081, 0.0902], ["Ti", "8f", 0.2187, 0.0846, 0.4098], ["Cr", "8f", 0.058, 0.4152, 0.9194], ["Ga", "4e", 0, 0.8877, 0.25], ["Ga", "8f", 0.1523, 0.4311, 0.2493], ["C", "4c", 0.25, 0.25, 0], ["C", "8f", 0.0824, 0.2527, 0.5]], "relaxed_in": "r²SCAN", "starting_structure": "a calculated one from the Open Quantum Materials Database"}, "values": {"plasma_frequency_eV": 1.73, "rms_fermi_velocity_1e5_m_per_s": 1.98, "resistivity_times_mean_free_path_1e-16_ohm_m2": 35.4, "lowest_plasma_frequency_eV": 1.23, "highest_plasma_frequency_eV": 1.97, "resistivity_times_mean_free_path_along_best_axis_1e-16_ohm_m2": 28.8, "resistivity_times_mean_free_path_along_worst_axis_1e-16_ohm_m2": 62.8}, "ground_state": {"method": "r²SCAN", "program": "dft", "energy_above_hull_meV_per_atom": 56, "magnetic_order": "antiferromagnetic"}, "notes_on_the_results": {"notes": ["The plasma frequency is 1.97 eV at 4° from a, 1.89 along b and 1.23 at 4° from the normal to the ab plane, with a root mean square of 1.73. On their own k-mesh, these sums have 0.37 states per eV and atom at the Fermi level.", "The resistivity times λ is 28.8 × 10⁻¹⁶ Ω m² at 5° from a, 29.4 along b and 62.8 at 5° from the normal to the ab plane, with a harmonic mean of 35.4."]}, "run_times": {"this_property": ["r²SCAN single point with band energies, 5 runs (24 atoms, 297 k-points, spin-polarised): from 1.7 min (bands at 70 k-points) to 5.0 min (bands at 524 k-points) on 16 vCPUs (AMD EPYC), summing to 15 min.", "BoltzTraP2, band interpolation and Boltzmann transport, 3 runs (24 atoms, 16 bands): from 5 s (70 irreducible k-points) to 7 s (524 irreducible k-points) on 4 vCPUs (AMD EPYC), summing to 17 s.", "Together these used 4.1 vCPU-hours."]}}